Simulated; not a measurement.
{"formula": "Ba2Ru3O10", "space_group": "C2/m", "property": "electronic permittivity and Born charges", "method": {"name": "HSE06 perturbation theory, with the ions held, on the structure from r²SCAN", "program": "dft", "known_error": "In our tests of HSE06 on 15 magnetic insulators, beside four in which it gave no value or didn't finish, the electronic permittivity was typically 6% from the measured one, and no crystal's mean error was much over 10%, except in two compounds of Eu, whose values were 20 and 51% too high, but no tested crystal had a moment on a 4d or 5d metal."}, "notes": ["HSE06, or a U, can also open a gap in a crystal that is really a metal, and an insulator's response then doesn't apply to it.", "The remaining notes are on the crystal's structure and ground state.", "Without a U, r²SCAN can turn an insulating oxide or halide with moments into a metal.", "r²SCAN can give a metal moments that are too large, or that the real one lacks, and can choose the wrong order."], "caution": "Some of these results are doubtful; see the notes after them.", "structure": {"cell": {"a": 18.344, "b": 5.856, "c": 7.826, "beta": 112.14}, "sites": [["Ba", "4i", 0.1117, 0, 0.7279], ["Ba", "4i", 0.2133, 0, 0.2988], ["Ru", "4g", 0, 0.2603, 0], ["Ru", "4i", 0.3189, 0, 0.9822], ["Ru", "4i", 0.4184, 0, 0.5259], ["O", "4e", 0.25, 0.25, 0], ["O", "4h", 0, 0.2951, 0.5], ["O", "4i", 0.0198, 0, 0.1616], ["O", "4i", 0.269, 0, 0.7324], ["O", "4i", 0.3633, 0, 0.2625], ["O", "4i", 0.4747, 0, 0.8042], ["O", "8j", 0.1082, 0.2657, 0.0191], ["O", "8j", 0.1367, 0.2599, 0.4566]], "relaxed_in": "r²SCAN", "starting_structure": "a calculated one from the Alexandria database"}, "values": {"electronic_permittivity": null, "refractive_index": null, "principal_refractive_indices": null, "birefringence": null, "reflectance_below_the_gap": null, "electronic_polarisability_Å3_per_formula_unit": null, "electronic_permittivity_tensor": null, "born_charges_e": null}, "ground_state": {"method": "r²SCAN", "program": "dft", "energy_above_hull_meV_per_atom": 24, "magnetic_order": "ferrimagnetic"}, "notes_on_the_results": {"notes": ["No permittivity is given. In HSE06 this magnet came out with no gap, or almost none. Its states weren't searched in that functional, so that needn't be the lowest.", "The crystal has no gap in r²SCAN, and a separate run found one of 0.40 eV in HSE06.", "The remaining notes are on the crystal's structure and ground state.", "In its magnetic order, a distortion strains the crystal by up to 0.5% and shifts atoms by up to 0.08 Å, which is averaged out in the structure that is given.", "The ground state leaves out spin–orbit coupling, which is strong on Ru, and can change or remove the moments, and with them the order and any gap."]}, "run_times": {"this_property": ["HSE06 single point (60 atoms, 18 k-points, spin-polarised): 12 min on 16 vCPUs (Intel Xeon)."]}}